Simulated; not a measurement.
{"formula": "RbNaO", "space_group": "P4/nmm", "property": "lattice thermal conductivity", "of": {"temperature_K": 300}, "method": {"name": "the phonons' Boltzmann equation with three-phonon, four-phonon and isotope scattering, and wave-like tunnelling between branches, on forces from r²SCAN", "program": "The DFT code, phono3py 4.13 and FourPhonon 1.3, with our own scripts for the force constants", "known_error": "In our test of r²SCAN near 300 K on 7 crystals with such strongly damped phonons, it was typically a factor of 1.4 from the measured value, and mostly too low."}, "notes": ["The crystal is taken as perfectly ordered, and any mixing of its elements on one kind of site, as in a solid solution, would usually lower the conductivity, and greatly if their masses differ widely.", "The conductivity is a mean over directions, for the perfect lattice as it is at 0 K, whether or not that survives to this temperature.", "The force constants were fitted to the forces in 108 randomly displaced supercells, with Born charges found by perturbation theory with r²SCAN.", "The strongest bonds set the cubic forces' share, which says little of a loosely held atom.", "The carriers' medians are weighted by the heat that each mode carries, and that of the free path needn't be the product of the other two. These medians follow whichever modes still carry the heat, so more scattering can raise them.", "The carriers' speed along a direction is only its part that way, and the figures that name no direction are of the mean.", "Branches are counted from the lowest at each wavevector.", "The phonons' mesh has 2,025 wavevectors, and a listed mode's share of the heat is that of all its equivalent wavevectors together. The modes nearest Γ also stand for the longer waves that the mesh misses, so their shares, and those of the lowest frequencies, depend on the mesh. The four-phonon rates are sampled at random, so the lifetime and share of a mode that is scattered mostly that way can be far off.", "Tunnelling between branches is in the conductivity, and is left out of the shares of the heat and of the medians.", "The grains' walls are taken to scatter every phonon. The values by axis within one grain have the bulk crystal's tunnelling.", "Wavevectors q are in the reciprocal axes of the conventional cell.", "The remaining notes are on the crystal's structure and ground state.", "The gap in r²SCAN is typically 20 to 30% too narrow, by our tests."], "caution": "Some of these results are doubtful; see the notes after them.", "values": {"conductivity_W_per_m_K": 2.0, "conductivity_by_axis_W_per_m_K": {"a": 2.4, "b": 2.4, "c": 1.1}, "isotopically_pure_conductivity_W_per_m_K": 2.0, "conductivity_in_100_nm_grains_W_per_m_K": 1.8, "conductivity_by_axis_within_one_100_nm_grain_W_per_m_K": {"a": 2.2, "b": 2.2, "c": 0.93}, "frequency_below_which_heat_is_carried_in_100_nm_grains_cm-1": {"50%": 116, "90%": 275}, "percent_of_heat_by_the_lowest_three_branches_in_100_nm_grains": 38, "lattice_thermal_diffusivity_mm2_per_s": 0.92, "isochoric_heat_capacity_MJ_per_m3_K": 2.16, "heat_carriers": {"median_free_path_nm": 2.5, "median_speed_km_per_s": 2.1, "median_lifetime_ps": 1.4, "percent_of_heat_capacity_that_carries_half_the_heat": 9.0}, "heat_carriers_along_the_best_direction": {"median_speed_km_per_s": 1.8, "median_lifetime_ps": 1.1, "percent_of_heat_capacity_that_carries_half_the_heat": 4.9}, "heat_carriers_along_the_worst_direction": {"median_speed_km_per_s": 1.4, "median_lifetime_ps": 3.4, "percent_of_heat_capacity_that_carries_half_the_heat": 0.66}, "frequency_below_which_heat_is_carried_cm-1": {"50%": 89, "90%": 268}, "percent_of_heat_by_frequency_cm-1": {"0 to 50": 36, "50 to 100": 16, "100 to 150": 12, "150 to 200": 16, "200 to 250": 8, "250 to 300": 5, "300 to 350": 6, "over 350": 1}, "percent_of_heat_by_branch": {"1": 14, "2": 12, "3": 19, "4": 4, "5": 3, "6": 1, "7 to 18": 47}, "modes_that_carry_the_most_heat": [{"branch": 3, "at": "q = (1/15, 0, 0)", "equivalent_wavevectors": 4, "frequency_cm-1": 23, "speed_km_per_s": 4.1, "lifetime_ps": 26, "percent_of_heat": 3.3}, {"branch": 3, "at": "q = (0, 0, 1/9)", "equivalent_wavevectors": 2, "frequency_cm-1": 21, "speed_km_per_s": 3.7, "lifetime_ps": 39, "percent_of_heat": 2.2}, {"branch": 3, "at": "q = (1/15, 0, 1/9)", "equivalent_wavevectors": 8, "frequency_cm-1": 31, "speed_km_per_s": 3.9, "lifetime_ps": 10.0, "percent_of_heat": 2.0}, {"branch": 1, "at": "q = (1/15, 0, 1/9)", "equivalent_wavevectors": 8, "frequency_cm-1": 15, "speed_km_per_s": 1.8, "lifetime_ps": 40, "percent_of_heat": 1.8}, {"branch": 2, "at": "q = (1/15, 0, 0)", "equivalent_wavevectors": 4, "frequency_cm-1": 14, "speed_km_per_s": 2.4, "lifetime_ps": 36, "percent_of_heat": 1.6}, {"branch": 1, "at": "q = (1/15, 0, 0)", "equivalent_wavevectors": 4, "frequency_cm-1": 11, "speed_km_per_s": 2.1, "lifetime_ps": 35, "percent_of_heat": 1.2}, {"branch": 2, "at": "q = (1/15, 0, 1/9)", "equivalent_wavevectors": 8, "frequency_cm-1": 17, "speed_km_per_s": 2.1, "lifetime_ps": 18, "percent_of_heat": 1.1}, {"branch": 3, "at": "q = (1/15, 1/15, 1/9)", "equivalent_wavevectors": 8, "frequency_cm-1": 38, "speed_km_per_s": 3.7, "lifetime_ps": 6.5, "percent_of_heat": 1.1}], "heat_capacity_weighted_anharmonic_linewidth_percent_of_frequency": 4.7, "cubic_forces_at_classical_thermal_displacements_percent_of_harmonic": 20, "four_phonon_percent_of_heat_carrying_phonons_scattering": 22, "tunnelling_percent_of_conductivity": 11}, "structure": {"origin_choice": 2, "cell": {"a": 4.05, "c": 6.498}, "sites": [["Rb", "2c", 0.25, 0.25, 0.357], ["Na", "2a", 0.75, 0.25, 0], ["O", "2c", 0.25, 0.25, 0.8063]], "relaxed_in": "r²SCAN", "starting_structure": "a calculated one from the Materials Project"}, "ground_state": {"method": "r²SCAN", "program": "dft", "energy_above_hull_meV_per_atom": 0, "magnetic_order": "none"}, "notes_on_the_results": {"notes": ["The conductivity would be 28% higher without four-phonon scattering, and 1% lower in the relaxation-time approximation.", "Our own correction for the longest sound waves, which phono3py's mesh samples poorly, gives 6% of the conductivity.", "Tunnelling isn't calculated again for the mean values without four-phonon scattering, with one isotope of each element and in grains, but is held at 0.22 W/(m K).", "By the fitted force constants, the lowest optical mode at Γ is 83 cm⁻¹, moving the atoms mostly perpendicular to c, with 41% of its kinetic energy on Na, 31% on Rb and 27% on O; and the lowest mode of the waves that double the cell, at M, is 28 cm⁻¹, moving the atoms mostly perpendicular to c, with 93% of its kinetic energy on Rb. Under 40 cm⁻¹ the fit can be off by tens of cm⁻¹, and can hide a weak instability.", "At 300 K its phonons are strongly damped. Heat then also shifts their frequencies, which is left out, and can change the value by a third or more.", "A separate calculation of its harmonic spectrum, by frozen waves, found no imaginary mode at its own wavevectors.", "The remaining notes are on the crystal's structure and ground state.", "Learned potentials relaxed some other structures of this formula and put them higher, and DFT didn't calculate them, so one may still be lower."]}, "run_times": {"this_property": ["Drawing of randomly displaced supercells: 2 s on 4 vCPUs (AMD EPYC).", "r²SCAN single point, 112 runs: from 6 s (18 atoms, 12 k-points) to 23 s (30 atoms, 12 k-points) on 4 vCPUs (AMD EPYC), summing to 24 min.", "r²SCAN DFPT permittivity and Born charges with their ground state (6 atoms, 96 k-points, further k-points of its own for the field's response): 13 s on 4 vCPUs (AMD EPYC).", "phono3py and FourPhonon, phonon Boltzmann transport with three-phonon scattering and randomly sampled four-phonon processes, after a fit of force constants to given forces (6 atoms, 2,025 three-phonon q-points): 4.8 min on 16 vCPUs (Intel Xeon).", "Together these used 2.9 vCPU-hours."]}}